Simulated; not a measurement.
{"material": "amorphous Al₀.₉Sn₀.₁O₀.₉₄N₀.₄ on GaN", "family": "amorphous insulators on GaN and silicon carbide", "design": {"channel": "GaN", "host": "Al", "guest": "Sn", "share": 0.1, "nitrogen": 0.3}, "what": "one periodic stack of amorphous Al₀.₉Sn₀.₁O₀.₉₄N₀.₄ and GaN(0001), with two interfaces", "formula": "Al52Ga120Sn6H18N146O60", "method": "Quenched from the melt with the learned potential PET-MAD, and partly relaxed in r²SCAN with the channel's inner planes held. The barriers use this stack's line-up, HSE06 edges for the channel, and dielectric-dependent PBE0 edges for the vibrating glass. The channel is two mirrored halves, whose backs are capped with hydrogen and face each other across a gap.", "check_against_measurements": {"summary": "Barriers for holes were compared with 18 photoemission values from three groups, mostly of simple oxides on GaN. A change of insulator within one group's values was 0.63 eV off, against 1.03 eV for predicting no change, but among the metal oxides alone it was hardly better than predicting no change. Barriers for electrons failed the same check (1.6 eV off, no better than no change), and oxynitrides, the interface's own dipole and the other properties are unchecked.", "properties": {"barrier for holes": {"bar": "missed, with an error in a change of 0.63 eV, where 0.5 was allowed and predicting no change gives 1.03", "least_change_taken_as_resolved": "0.65 eV"}}, "failed": {"barrier for electrons": "an error in a change of 1.63 eV, against a bar of 0.50 and 1.60 for predicting no change"}}, "known_limit": "Against 12 measured cases on GaN and SiC, ten of this method's conduction edges were within about 0.8 eV, as often high as low. MgO's was about 3 eV too low, and that of an oxide of Al and Ti 1.5 eV too high. So a change in the barrier for electrons between insulators was no better than predicting none.", "caveats": ["By our own rule, a cell is partly crystallised if its cations' strongest Bragg peak is over half a perfect crystal's. Glassy ones have 0.15 to 0.4 of it, and some lie between.", "The hybrid's gaps of these glasses can miss those of real films by about 2 eV either way. Silica's is 9.9 eV against a measured 8.9 (Afanas'ev and Stesmans, 2000), and MgO's barriers on GaN are 2.3 eV for holes and 0.1 for electrons, against a measured 1.2 and 2.8 (Supardan and colleagues, 2019)."], "against_photoemission": "This very pair wasn't compared. In the check's Al₂O₃ on GaN, the insulator's conduction edge over the channel's valence edge is 0.13 eV above the median of 3 series of measurements (whose values span 0.8 eV), and the barrier for holes is within 0.1 eV of the median of 2 series of measurements (whose values span 0.8 eV). Nitrogen moves the valence edge, and this design may miss by another amount.", "quench_ps": 13.8, "partly_crystallised": false, "strongest_bragg_peak_of_the_cations": 0.244, "barriers_ev": {"electrons": 0.651, "holes": 0.59}, "r2scan_gap_at_one_k_point_ev": 1.067, "largest_force_left_ev_angstrom": 0.078, "structure_from_learned_potential": {"lattice_angstrom": [[9.567, 5.524, 0.0], [-9.567, 5.524, 0.0], [0.0, 0.0, 46.89]], "sites_fractional": [["Ga", 0.0051, 0.5018, 0.5964], ["Ga", 0.1702, 0.8343, 0.5996], ["Ga", 0.996, 0.0, 0.5991], ["Ga", 0.171, 0.3343, 0.6016], ["Ga", 0.3373, 0.6663, 0.596], ["Ga", 0.3308, 0.1662, 0.5969], ["Ga", 0.5074, 0.4992, 0.5985], ["Ga", 0.6677, 0.8323, 0.5994], ["Ga", 0.5014, 0.0034, 0.5959], ["Ga", 0.6751, 0.3355, 0.5986], ["Ga", 0.8382, 0.671, 0.5985], ["Ga", 0.8344, 0.1679, 0.5987], ["N", 0.171, 0.6679, 0.5838], ["N", 0.3342, 0.002, 0.5837], ["N", 0.1636, 0.166, 0.5852], ["N", 0.3386, 0.4972, 0.5854], ["N", 0.5035, 0.8355, 0.5846], ["N", 0.5042, 0.3323, 0.5858], ["N", 0.6697, 0.6677, 0.5847], ["N", 0.83, 0.9993, 0.5845], ["N", 0.6699, 0.1699, 0.584], ["N", 0.8384, 0.5051, 0.5845], ["N", 0.0033, 0.8363, 0.5856], ["N", 0.0047, 0.3331, 0.5852], ["Ga", 0.1671, 0.6673, 0.5426], ["Ga", 0.3328, 0.9998, 0.5426], ["Ga", 0.1654, 0.1666, 0.5434], ["Ga", 0.3334, 0.4983, 0.5433], ["Ga", 0.5011, 0.8337, 0.5427], ["Ga", 0.5009, 0.3333, 0.5432], ["Ga", 0.6671, 0.6672, 0.5431], ["Ga", 0.8327, 0.9999, 0.5432], ["Ga", 0.6678, 0.1676, 0.5426], ["Ga", 0.834, 0.501, 0.5428], ["Ga", 0.0007, 0.834, 0.5435], ["Ga", 0.001, 0.3328, 0.5434], ["N", 0.0, 0.5, 0.5293], ["N", 0.1667, 0.8333, 0.5293], ["N", 0.0, 0.0, 0.5293], ["N", 0.1667, 0.3333, 0.5293], ["N", 0.3333, 0.6667, 0.5293], ["N", 0.3333, 0.1667, 0.5293], ["N", 0.5, 0.5, 0.5293], ["N", 0.6667, 0.8333, 0.5293], ["N", 0.5, 0.0, 0.5293], ["N", 0.6667, 0.3333, 0.5293], ["N", 0.8333, 0.6667, 0.5293], ["N", 0.8333, 0.1667, 0.5293], ["Ga", 0.0, 0.5, 0.4876], ["Ga", 0.1667, 0.8333, 0.4876], ["Ga", 0.0, 0.0, 0.4876], ["Ga", 0.1667, 0.3333, 0.4876], ["Ga", 0.3333, 0.6667, 0.4876], ["Ga", 0.3333, 0.1667, 0.4876], ["Ga", 0.5, 0.5, 0.4876], ["Ga", 0.6667, 0.8333, 0.4876], ["Ga", 0.5, 0.0, 0.4876], ["Ga", 0.6667, 0.3333, 0.4876], ["Ga", 0.8333, 0.6667, 0.4876], ["Ga", 0.8333, 0.1667, 0.4876], ["N", 0.1667, 0.6667, 0.4739], ["N", 0.3333, 1.0, 0.4739], ["N", 0.1667, 0.1667, 0.4739], ["N", 0.3333, 0.5, 0.4739], ["N", 0.5, 0.8333, 0.4739], ["N", 0.5, 0.3333, 0.4739], ["N", 0.6667, 0.6667, 0.4739], ["N", 0.8333, 1.0, 0.4739], ["N", 0.6667, 0.1667, 0.4739], ["N", 0.8333, 0.5, 0.4739], ["N", 0.0, 0.8333, 0.4739], ["N", 1.0, 0.3333, 0.4739], ["Ga", 0.1667, 0.6667, 0.4322], ["Ga", 0.3333, 1.0, 0.4322], ["Ga", 0.1667, 0.1667, 0.4322], ["Ga", 0.3333, 0.5, 0.4322], ["Ga", 0.5, 0.8333, 0.4322], ["Ga", 0.5, 0.3333, 0.4322], ["Ga", 0.6667, 0.6667, 0.4322], ["Ga", 0.8333, 1.0, 0.4322], ["Ga", 0.6667, 0.1667, 0.4322], ["Ga", 0.8333, 0.5, 0.4322], ["Ga", 0.0, 0.8333, 0.4322], ["Ga", 1.0, 0.3333, 0.4322], ["N", 0.0, 0.5, 0.4186], ["N", 0.1667, 0.8333, 0.4186], ["N", 0.0, 0.0, 0.4186], ["N", 0.1667, 0.3333, 0.4186], ["N", 0.3333, 0.6667, 0.4186], ["N", 0.3333, 0.1667, 0.4186], ["N", 0.5, 0.5, 0.4186], ["N", 0.6667, 0.8333, 0.4186], ["N", 0.5, 0.0, 0.4186], ["N", 0.6667, 0.3333, 0.4186], ["N", 0.8333, 0.6667, 0.4186], ["N", 0.8333, 0.1667, 0.4186], ["Ga", 0.0, 0.5, 0.3768], ["Ga", 0.1667, 0.8333, 0.3768], ["Ga", 0.0, 0.0, 0.3768], ["Ga", 0.1667, 0.3333, 0.3768], ["Ga", 0.3333, 0.6667, 0.3768], ["Ga", 0.3333, 0.1667, 0.3768], ["Ga", 0.5, 0.5, 0.3768], ["Ga", 0.6667, 0.8333, 0.3768], ["Ga", 0.5, 0.0, 0.3768], ["Ga", 0.6667, 0.3333, 0.3768], ["Ga", 0.8333, 0.6667, 0.3768], ["Ga", 0.8333, 0.1667, 0.3768], ["N", 0.1667, 0.6667, 0.3632], ["N", 0.3333, 1.0, 0.3632], ["N", 0.1667, 0.1667, 0.3632], ["N", 0.3333, 0.5, 0.3632], ["N", 0.5, 0.8333, 0.3632], ["N", 0.5, 0.3333, 0.3632], ["N", 0.6667, 0.6667, 0.3632], ["N", 0.8333, 1.0, 0.3632], ["N", 0.6667, 0.1667, 0.3632], ["N", 0.8333, 0.5, 0.3632], ["N", 0.0, 0.8333, 0.3632], ["N", 1.0, 0.3333, 0.3632], ["H", 0.3333, 1.0, 0.3414], ["H", 0.1667, 0.1667, 0.3414], ["H", 0.3333, 0.5, 0.3414], ["H", 0.5, 0.8333, 0.3414], ["H", 0.6667, 0.6667, 0.3414], ["H", 0.6667, 0.1667, 0.3414], ["H", 0.8333, 0.5, 0.3414], ["H", 0.0, 0.8333, 0.3414], ["H", 1.0, 0.3333, 0.3414], ["Ga", 0.0039, 0.5023, 0.0017], ["Ga", 0.1711, 0.8382, 0.0047], ["Ga", 0.0019, 0.0121, 0.0012], ["Ga", 0.1692, 0.3378, 0.0001], ["Ga", 0.3353, 0.6688, 0.9998], ["Ga", 0.3383, 0.173, 0.0013], ["Ga", 0.5014, 0.4993, 0.001], ["Ga", 0.6676, 0.835, 0.9987], ["Ga", 0.5061, 0.0041, 0.9957], ["Ga", 0.6715, 0.3425, 0.9986], ["Ga", 0.8381, 0.6719, 0.0008], ["Ga", 0.8332, 0.1744, 0.9978], ["N", 0.1688, 0.6712, 0.0142], ["N", 0.3378, 0.0035, 0.0131], ["N", 0.1706, 0.1721, 0.014], ["N", 0.3358, 0.4995, 0.0147], ["N", 0.5028, 0.8374, 0.013], ["N", 0.5053, 0.3374, 0.0146], ["N", 0.6696, 0.6691, 0.0134], ["N", 0.8311, 0.0041, 0.0129], ["N", 0.6682, 0.1735, 0.0128], ["N", 0.8396, 0.5071, 0.0142], ["N", 0.0048, 0.8428, 0.0131], ["N", 0.0017, 0.3346, 0.0145], ["Ga", 0.1673, 0.6661, 0.0561], ["Ga", 0.3362, 0.0016, 0.0554], ["Ga", 0.1676, 0.1681, 0.0556], ["Ga", 0.3335, 0.4994, 0.0556], ["Ga", 0.5006, 0.8346, 0.0544], ["Ga", 0.5017, 0.3345, 0.0557], ["Ga", 0.6664, 0.6672, 0.0552], ["Ga", 0.8318, 0.0006, 0.0549], ["Ga", 0.6668, 0.1674, 0.0542], ["Ga", 0.8335, 0.5, 0.0555], ["Ga", 0.9999, 0.8344, 0.0559], ["Ga", 0.9997, 0.3323, 0.0555], ["N", 0.0, 0.5, 0.069], ["N", 0.1667, 0.8333, 0.069], ["N", 0.0, 0.0, 0.069], ["N", 0.1667, 0.3333, 0.069], ["N", 0.3333, 0.6667, 0.069], ["N", 0.3333, 0.1667, 0.069], ["N", 0.5, 0.5, 0.069], ["N", 0.6667, 0.8333, 0.069], ["N", 0.5, 0.0, 0.069], ["N", 0.6667, 0.3333, 0.069], ["N", 0.8333, 0.6667, 0.069], ["N", 0.8333, 0.1667, 0.069], ["Ga", 0.0, 0.5, 0.1108], ["Ga", 0.1667, 0.8333, 0.1108], ["Ga", 0.0, 0.0, 0.1108], ["Ga", 0.1667, 0.3333, 0.1108], ["Ga", 0.3333, 0.6667, 0.1108], ["Ga", 0.3333, 0.1667, 0.1108], ["Ga", 0.5, 0.5, 0.1108], ["Ga", 0.6667, 0.8333, 0.1108], ["Ga", 0.5, 0.0, 0.1108], ["Ga", 0.6667, 0.3333, 0.1108], ["Ga", 0.8333, 0.6667, 0.1108], ["Ga", 0.8333, 0.1667, 0.1108], ["N", 0.1667, 0.6667, 0.1244], ["N", 0.3333, 1.0, 0.1244], ["N", 0.1667, 0.1667, 0.1244], ["N", 0.3333, 0.5, 0.1244], ["N", 0.5, 0.8333, 0.1244], ["N", 0.5, 0.3333, 0.1244], ["N", 0.6667, 0.6667, 0.1244], ["N", 0.8333, 1.0, 0.1244], ["N", 0.6667, 0.1667, 0.1244], ["N", 0.8333, 0.5, 0.1244], ["N", 0.0, 0.8333, 0.1244], ["N", 1.0, 0.3333, 0.1244], ["Ga", 0.1667, 0.6667, 0.1662], ["Ga", 0.3333, 1.0, 0.1662], ["Ga", 0.1667, 0.1667, 0.1662], ["Ga", 0.3333, 0.5, 0.1662], ["Ga", 0.5, 0.8333, 0.1662], ["Ga", 0.5, 0.3333, 0.1662], ["Ga", 0.6667, 0.6667, 0.1662], ["Ga", 0.8333, 1.0, 0.1662], ["Ga", 0.6667, 0.1667, 0.1662], ["Ga", 0.8333, 0.5, 0.1662], ["Ga", 0.0, 0.8333, 0.1662], ["Ga", 1.0, 0.3333, 0.1662], ["N", 0.0, 0.5, 0.1798], ["N", 0.1667, 0.8333, 0.1798], ["N", 0.0, 0.0, 0.1798], ["N", 0.1667, 0.3333, 0.1798], ["N", 0.3333, 0.6667, 0.1798], ["N", 0.3333, 0.1667, 0.1798], ["N", 0.5, 0.5, 0.1798], ["N", 0.6667, 0.8333, 0.1798], ["N", 0.5, 0.0, 0.1798], ["N", 0.6667, 0.3333, 0.1798], ["N", 0.8333, 0.6667, 0.1798], ["N", 0.8333, 0.1667, 0.1798], ["Ga", 0.0, 0.5, 0.2216], ["Ga", 0.1667, 0.8333, 0.2216], ["Ga", 0.0, 0.0, 0.2216], ["Ga", 0.1667, 0.3333, 0.2216], ["Ga", 0.3333, 0.6667, 0.2216], ["Ga", 0.3333, 0.1667, 0.2216], ["Ga", 0.5, 0.5, 0.2216], ["Ga", 0.6667, 0.8333, 0.2216], ["Ga", 0.5, 0.0, 0.2216], ["Ga", 0.6667, 0.3333, 0.2216], ["Ga", 0.8333, 0.6667, 0.2216], ["Ga", 0.8333, 0.1667, 0.2216], ["N", 0.1667, 0.6667, 0.2352], ["N", 0.3333, 1.0, 0.2352], ["N", 0.1667, 0.1667, 0.2352], ["N", 0.3333, 0.5, 0.2352], ["N", 0.5, 0.8333, 0.2352], ["N", 0.5, 0.3333, 0.2352], ["N", 0.6667, 0.6667, 0.2352], ["N", 0.8333, 1.0, 0.2352], ["N", 0.6667, 0.1667, 0.2352], ["N", 0.8333, 0.5, 0.2352], ["N", 0.0, 0.8333, 0.2352], ["N", 1.0, 0.3333, 0.2352], ["H", 0.3333, 1.0, 0.257], ["H", 0.1667, 0.1667, 0.257], ["H", 0.3333, 0.5, 0.257], ["H", 0.5, 0.8333, 0.257], ["H", 0.6667, 0.6667, 0.257], ["H", 0.6667, 0.1667, 0.257], ["H", 0.8333, 0.5, 0.257], ["H", 0.0, 0.8333, 0.257], ["H", 1.0, 0.3333, 0.257], ["Al", 0.7628, 0.5613, 0.9385], ["O", 0.5557, 0.8983, 0.8589], ["N", 0.4285, 0.563, 0.861], ["O", 0.5138, 0.6924, 0.9148], ["O", 0.3381, 0.649, 0.6361], ["Al", 0.6528, 0.3189, 0.8957], ["N", 0.0237, 0.6327, 0.8054], ["O", 0.5139, 0.9033, 0.6881], ["N", 0.308, 0.9627, 0.8736], ["O", 0.9977, 0.3141, 0.6797], ["Al", 0.6651, 0.3657, 0.8401], ["Al", 0.4922, 0.5512, 0.8249], ["Al", 0.8321, 0.2017, 0.8177], ["O", 0.2726, 0.6248, 0.7785], ["O", 0.4975, 0.7741, 0.7368], ["N", 0.174, 0.3081, 0.6418], ["O", 0.9501, 0.0383, 0.7387], ["O", 0.34, 0.2708, 0.8788], ["Al", 0.4779, 0.6393, 0.9496], ["N", 0.7652, 0.3341, 0.8129], ["Al", 0.4882, 0.4486, 0.8757], ["N", 0.8792, 0.063, 0.7966], ["O", 0.6043, 0.4662, 0.9094], ["O", 0.9476, 0.8639, 0.808], ["Sn", 0.6561, 0.9989, 0.6565], ["O", 0.539, 0.5151, 0.64], ["O", 0.8148, 0.0201, 0.6854], ["Al", 0.9926, 0.1742, 0.9438], ["O", 0.9471, 0.9881, 0.6378], ["O", 0.7296, 0.3573, 0.7492], ["Al", 0.4583, 0.0153, 0.7084], ["Al", 0.9966, 0.9825, 0.7069], ["O", 0.8795, 0.9754, 0.8557], ["Sn", 0.7812, 0.8508, 0.7826], ["Al", 0.9586, 0.4762, 0.8243], ["N", 0.6944, 0.3915, 0.9588], ["Al", 0.0292, 0.5428, 0.7083], ["N", 0.833, 0.7135, 0.7607], ["O", 0.7766, 0.271, 0.9106], ["Sn", 0.9585, 0.314, 0.883], ["N", 0.4873, 0.1957, 0.9161], ["Al", 0.1641, 0.4923, 0.9467], ["O", 0.1413, 0.4712, 0.9099], ["N", 0.5831, 0.6734, 0.7908], ["O", 0.868, 0.7078, 0.9614], ["Al", 0.6973, 0.5065, 0.6537], ["Al", 0.9974, 0.8797, 0.9446], ["Sn", 0.3256, 0.0481, 0.7754], ["Al", 0.6423, 0.5699, 0.764], ["N", 0.8592, 0.4394, 0.6889], ["O", 0.8638, 0.8476, 0.9196], ["O", 0.8197, 0.6776, 0.6395], ["Al", 0.4013, 0.1431, 0.8806], ["O", 0.0882, 0.1102, 0.6809], ["Al", 0.3076, 0.1374, 0.7121], ["O", 0.5456, 0.4006, 0.7794], ["O", 0.1177, 0.312, 0.7788], ["Al", 0.2088, 0.7285, 0.7955], ["N", 0.8279, 0.1761, 0.6394], ["O", 0.7058, 0.9948, 0.9104], ["Al", 0.157, 0.3277, 0.8205], ["N", 0.1985, 0.8322, 0.6386], ["Al", 0.6424, 0.3017, 0.7811], ["N", 0.3209, 0.6256, 0.962], ["Al", 0.1521, 0.1921, 0.8743], ["Al", 0.3677, 0.0489, 0.9411], ["N", 0.6521, 0.8156, 0.6419], ["Al", 0.7298, 0.9834, 0.8705], ["Sn", 0.7252, 0.0151, 0.7252], ["O", 0.8878, 0.5374, 0.9197], ["O", 0.0046, 0.3437, 0.8192], ["O", 0.1451, 0.9751, 0.7188], ["O", 0.3361, 0.4194, 0.8095], ["Al", 0.0526, 0.1393, 0.7677], ["O", 0.999, 0.6795, 0.7209], ["Al", 0.8814, 0.3595, 0.6554], ["Al", 0.3555, 0.3493, 0.776], ["Sn", 0.2076, 0.4478, 0.6756], ["O", 0.8662, 0.8108, 0.6933], ["N", 0.2319, 0.1624, 0.7711], ["Al", 0.8267, 0.831, 0.6556], ["Al", 0.186, 0.4638, 0.758], ["O", 0.3679, 0.1917, 0.9629], ["Al", 0.8493, 0.3768, 0.9442], ["O", 0.9963, 0.0273, 0.9612], ["N", 0.4211, 0.5944, 0.6882], ["Al", 0.3388, 0.0012, 0.6491], ["N", 0.1732, 0.9175, 0.9348], ["Al", 0.2206, 0.538, 0.8751], ["O", 0.3164, 0.8468, 0.7203], ["Al", 0.1569, 0.8295, 0.7312], ["Al", 0.9866, 0.7507, 0.7864], ["Al", 0.4444, 0.4798, 0.7139], ["O", 0.809, 0.1615, 0.856], ["O", 0.5052, 0.4937, 0.9598], ["O", 0.6449, 0.795, 0.9595], ["N", 0.0288, 0.5084, 0.8637], ["Al", 0.2548, 0.2216, 0.6621], ["O", 0.153, 0.3543, 0.8621], ["Al", 0.9338, 0.5815, 0.8831], ["Al", 0.5093, 0.3335, 0.9431], ["O", 0.6245, 0.5707, 0.7264], ["Al", 0.9009, 0.8689, 0.8819], ["O", 0.7007, 0.8007, 0.8814], ["O", 0.3256, 0.7177, 0.8771], ["O", 0.5756, 0.462, 0.8405], ["O", 0.3163, 0.1433, 0.6367], ["Al", 0.4914, 0.6463, 0.652], ["N", 0.3635, 0.4791, 0.7495], ["O", 0.5022, 0.02, 0.6359], ["O", 0.1304, 0.1627, 0.8337], ["N", 0.5063, 0.0174, 0.9563], ["O", 0.0126, 0.1883, 0.9051], ["O", 0.9819, 0.7584, 0.8807], ["O", 0.0258, 0.5097, 0.6363], ["Al", 0.3761, 0.8681, 0.8545], ["O", 0.7217, 0.3749, 0.6375], ["O", 0.643, 0.1496, 0.7051], ["N", 0.8391, 0.1934, 0.9571], ["Al", 0.8188, 0.6561, 0.7168], ["N", 0.7509, 0.4928, 0.6916], ["O", 0.1386, 0.3239, 0.9601], ["O", 0.3668, 0.0623, 0.684], ["N", 0.1919, 0.6231, 0.6863], ["Al", 0.6704, 0.0932, 0.9359], ["Al", 0.9744, 0.0171, 0.8248], ["O", 0.3363, 0.8337, 0.819], ["O", 0.0876, 0.0157, 0.8853], ["O", 0.4214, 0.1145, 0.7359], ["Al", 0.7153, 0.328, 0.7136], ["Al", 0.5007, 0.7318, 0.878], ["O", 0.0706, 0.4611, 0.7345], ["Al", 0.6932, 0.8317, 0.9209], ["O", 0.5081, 0.1393, 0.7933], ["O", 0.0119, 0.4886, 0.9621], ["Al", 0.9739, 0.1559, 0.6601], ["Al", 0.1543, 0.9008, 0.8944], ["O", 0.7698, 0.4556, 0.87], ["N", 0.1726, 0.8457, 0.7706], ["Al", 0.4409, 0.6614, 0.7654], ["Al", 0.3841, 0.7367, 0.7051], ["O", 0.5624, 0.2288, 0.863], ["Al", 0.1825, 0.6698, 0.6493], ["N", 0.3473, 0.3057, 0.6962]]}, "structure_after_r2scan": {"lattice_angstrom": [[9.567, 5.524, 0.0], [-9.567, 5.524, 0.0], [0.0, 0.0, 46.89]], "sites_fractional": [["Ga", 0.0018, 0.4988, 0.5964], ["Ga", 0.1676, 0.8308, 0.5996], ["Ga", 0.9925, 0.9971, 0.5991], ["Ga", 0.1676, 0.331, 0.6018], ["Ga", 0.3339, 0.6639, 0.5963], ["Ga", 0.3276, 0.1633, 0.597], ["Ga", 0.5041, 0.4975, 0.5986], ["Ga", 0.6643, 0.8302, 0.5997], ["Ga", 0.4988, 0.002, 0.5961], ["Ga", 0.6718, 0.3333, 0.5984], ["Ga", 0.8349, 0.6682, 0.5985], ["Ga", 0.8307, 0.1649, 0.5988], ["N", 0.1679, 0.6647, 0.5836], ["N", 0.3315, 0.9996, 0.5837], ["N", 0.1607, 0.1633, 0.5851], ["N", 0.3356, 0.4951, 0.5854], ["N", 0.5004, 0.8336, 0.5848], ["N", 0.501, 0.3304, 0.5858], ["N", 0.667, 0.666, 0.5847], ["N", 0.8271, 0.9969, 0.5845], ["N", 0.6671, 0.168, 0.5839], ["N", 0.8357, 0.5031, 0.5843], ["N", 0.0006, 0.8339, 0.5857], ["N", 0.0016, 0.3304, 0.5852], ["Ga", 0.1668, 0.6669, 0.5426], ["Ga", 0.3327, 0.9996, 0.5426], ["Ga", 0.165, 0.1664, 0.5435], ["Ga", 0.333, 0.4981, 0.5434], ["Ga", 0.5008, 0.8335, 0.5429], ["Ga", 0.5004, 0.3331, 0.5433], ["Ga", 0.6669, 0.6671, 0.5432], ["Ga", 0.8323, 0.9996, 0.5432], ["Ga", 0.6674, 0.1673, 0.5427], ["Ga", 0.8338, 0.501, 0.5428], ["Ga", 0.0004, 0.8338, 0.5436], ["Ga", 0.0007, 0.3324, 0.5435], ["N", 0.0, 0.5, 0.5293], ["N", 0.1667, 0.8333, 0.5293], ["N", 0.0, 0.0, 0.5293], ["N", 0.1667, 0.3333, 0.5293], ["N", 0.3333, 0.6667, 0.5293], ["N", 0.3333, 0.1667, 0.5293], ["N", 0.5, 0.5, 0.5293], ["N", 0.6667, 0.8333, 0.5293], ["N", 0.5, 0.0, 0.5293], ["N", 0.6667, 0.3333, 0.5293], ["N", 0.8333, 0.6667, 0.5293], ["N", 0.8333, 0.1667, 0.5293], ["Ga", 0.0, 0.5, 0.4876], ["Ga", 0.1667, 0.8333, 0.4876], ["Ga", 0.0, 0.0, 0.4876], ["Ga", 0.1667, 0.3333, 0.4876], ["Ga", 0.3333, 0.6667, 0.4876], ["Ga", 0.3333, 0.1667, 0.4876], ["Ga", 0.5, 0.5, 0.4876], ["Ga", 0.6667, 0.8333, 0.4876], ["Ga", 0.5, 0.0, 0.4876], ["Ga", 0.6667, 0.3333, 0.4876], ["Ga", 0.8333, 0.6667, 0.4876], ["Ga", 0.8333, 0.1667, 0.4876], ["N", 0.1667, 0.6667, 0.4739], ["N", 0.3333, 1.0, 0.4739], ["N", 0.1667, 0.1667, 0.4739], ["N", 0.3333, 0.5, 0.4739], ["N", 0.5, 0.8333, 0.4739], ["N", 0.5, 0.3333, 0.4739], ["N", 0.6667, 0.6667, 0.4739], ["N", 0.8333, 1.0, 0.4739], ["N", 0.6667, 0.1667, 0.4739], ["N", 0.8333, 0.5, 0.4739], ["N", 0.0, 0.8333, 0.4739], ["N", 1.0, 0.3333, 0.4739], ["Ga", 0.1667, 0.6667, 0.4322], ["Ga", 0.3333, 1.0, 0.4322], ["Ga", 0.1667, 0.1667, 0.4322], ["Ga", 0.3333, 0.5, 0.4322], ["Ga", 0.5, 0.8333, 0.4322], ["Ga", 0.5, 0.3333, 0.4322], ["Ga", 0.6667, 0.6667, 0.4322], ["Ga", 0.8333, 1.0, 0.4322], ["Ga", 0.6667, 0.1667, 0.4322], ["Ga", 0.8333, 0.5, 0.4322], ["Ga", 0.0, 0.8333, 0.4322], ["Ga", 1.0, 0.3333, 0.4322], ["N", 0.0, 0.5, 0.4186], ["N", 0.1667, 0.8333, 0.4186], ["N", 0.0, 0.0, 0.4186], ["N", 0.1667, 0.3333, 0.4186], ["N", 0.3333, 0.6667, 0.4186], ["N", 0.3333, 0.1667, 0.4186], ["N", 0.5, 0.5, 0.4186], ["N", 0.6667, 0.8333, 0.4186], ["N", 0.5, 0.0, 0.4186], ["N", 0.6667, 0.3333, 0.4186], ["N", 0.8333, 0.6667, 0.4186], ["N", 0.8333, 0.1667, 0.4186], ["Ga", 0.0, 0.5, 0.3768], ["Ga", 0.1667, 0.8333, 0.3768], ["Ga", 0.0, 0.0, 0.3768], ["Ga", 0.1667, 0.3333, 0.3768], ["Ga", 0.3333, 0.6667, 0.3768], ["Ga", 0.3333, 0.1667, 0.3768], ["Ga", 0.5, 0.5, 0.3768], ["Ga", 0.6667, 0.8333, 0.3768], ["Ga", 0.5, 0.0, 0.3768], ["Ga", 0.6667, 0.3333, 0.3768], ["Ga", 0.8333, 0.6667, 0.3768], ["Ga", 0.8333, 0.1667, 0.3768], ["N", 0.1667, 0.6667, 0.3632], ["N", 0.3333, 1.0, 0.3632], ["N", 0.1667, 0.1667, 0.3632], ["N", 0.3333, 0.5, 0.3632], ["N", 0.5, 0.8333, 0.3632], ["N", 0.5, 0.3333, 0.3632], ["N", 0.6667, 0.6667, 0.3632], ["N", 0.8333, 1.0, 0.3632], ["N", 0.6667, 0.1667, 0.3632], ["N", 0.8333, 0.5, 0.3632], ["N", 0.0, 0.8333, 0.3632], ["N", 1.0, 0.3333, 0.3632], ["H", 0.3333, 1.0, 0.3414], ["H", 0.1667, 0.1667, 0.3414], ["H", 0.3333, 0.5, 0.3414], ["H", 0.5, 0.8333, 0.3414], ["H", 0.6667, 0.6667, 0.3414], ["H", 0.6667, 0.1667, 0.3414], ["H", 0.8333, 0.5, 0.3414], ["H", 0.0, 0.8333, 0.3414], ["H", 1.0, 0.3333, 0.3414], ["Ga", 0.0008, 0.4991, 0.0013], ["Ga", 0.1686, 0.8359, 0.0041], ["Ga", 0.9991, 0.0088, 0.001], ["Ga", 0.1667, 0.3351, 0.9998], ["Ga", 0.3318, 0.6657, 0.9995], ["Ga", 0.3356, 0.1695, 0.0013], ["Ga", 0.4985, 0.4956, 0.0009], ["Ga", 0.6641, 0.8309, 0.9986], ["Ga", 0.5036, 0.001, 0.9956], ["Ga", 0.6684, 0.3392, 0.9986], ["Ga", 0.8353, 0.6688, 0.0008], ["Ga", 0.8306, 0.1713, 0.9977], ["N", 0.1656, 0.6685, 0.0139], ["N", 0.3357, 0.0007, 0.0132], ["N", 0.168, 0.1694, 0.0138], ["N", 0.3335, 0.4967, 0.0146], ["N", 0.5, 0.8339, 0.0129], ["N", 0.5027, 0.3344, 0.0146], ["N", 0.6671, 0.6658, 0.0134], ["N", 0.8285, 0.0008, 0.0127], ["N", 0.6661, 0.1709, 0.0127], ["N", 0.837, 0.5042, 0.014], ["N", 0.0021, 0.8401, 0.0131], ["N", 0.9997, 0.3323, 0.0143], ["Ga", 0.1669, 0.6659, 0.0559], ["Ga", 0.3358, 0.001, 0.0553], ["Ga", 0.1673, 0.168, 0.0554], ["Ga", 0.3332, 0.4991, 0.0555], ["Ga", 0.5003, 0.8341, 0.0543], ["Ga", 0.5014, 0.3342, 0.0556], ["Ga", 0.6661, 0.6668, 0.0551], ["Ga", 0.8313, 0.0003, 0.0547], ["Ga", 0.6666, 0.1672, 0.0542], ["Ga", 0.8332, 0.4997, 0.0554], ["Ga", 0.9997, 0.8343, 0.0558], ["Ga", 0.9995, 0.3321, 0.0553], ["N", 0.0, 0.5, 0.069], ["N", 0.1667, 0.8333, 0.069], ["N", 0.0, 0.0, 0.069], ["N", 0.1667, 0.3333, 0.069], ["N", 0.3333, 0.6667, 0.069], ["N", 0.3333, 0.1667, 0.069], ["N", 0.5, 0.5, 0.069], ["N", 0.6667, 0.8333, 0.069], ["N", 0.5, 0.0, 0.069], ["N", 0.6667, 0.3333, 0.069], ["N", 0.8333, 0.6667, 0.069], ["N", 0.8333, 0.1667, 0.069], ["Ga", 0.0, 0.5, 0.1108], ["Ga", 0.1667, 0.8333, 0.1108], ["Ga", 0.0, 0.0, 0.1108], ["Ga", 0.1667, 0.3333, 0.1108], ["Ga", 0.3333, 0.6667, 0.1108], ["Ga", 0.3333, 0.1667, 0.1108], ["Ga", 0.5, 0.5, 0.1108], ["Ga", 0.6667, 0.8333, 0.1108], ["Ga", 0.5, 0.0, 0.1108], ["Ga", 0.6667, 0.3333, 0.1108], ["Ga", 0.8333, 0.6667, 0.1108], ["Ga", 0.8333, 0.1667, 0.1108], ["N", 0.1667, 0.6667, 0.1244], ["N", 0.3333, 1.0, 0.1244], ["N", 0.1667, 0.1667, 0.1244], ["N", 0.3333, 0.5, 0.1244], ["N", 0.5, 0.8333, 0.1244], ["N", 0.5, 0.3333, 0.1244], ["N", 0.6667, 0.6667, 0.1244], ["N", 0.8333, 1.0, 0.1244], ["N", 0.6667, 0.1667, 0.1244], ["N", 0.8333, 0.5, 0.1244], ["N", 0.0, 0.8333, 0.1244], ["N", 1.0, 0.3333, 0.1244], ["Ga", 0.1667, 0.6667, 0.1662], ["Ga", 0.3333, 1.0, 0.1662], ["Ga", 0.1667, 0.1667, 0.1662], ["Ga", 0.3333, 0.5, 0.1662], ["Ga", 0.5, 0.8333, 0.1662], ["Ga", 0.5, 0.3333, 0.1662], ["Ga", 0.6667, 0.6667, 0.1662], ["Ga", 0.8333, 1.0, 0.1662], ["Ga", 0.6667, 0.1667, 0.1662], ["Ga", 0.8333, 0.5, 0.1662], ["Ga", 0.0, 0.8333, 0.1662], ["Ga", 1.0, 0.3333, 0.1662], ["N", 0.0, 0.5, 0.1798], ["N", 0.1667, 0.8333, 0.1798], ["N", 0.0, 0.0, 0.1798], ["N", 0.1667, 0.3333, 0.1798], ["N", 0.3333, 0.6667, 0.1798], ["N", 0.3333, 0.1667, 0.1798], ["N", 0.5, 0.5, 0.1798], ["N", 0.6667, 0.8333, 0.1798], ["N", 0.5, 0.0, 0.1798], ["N", 0.6667, 0.3333, 0.1798], ["N", 0.8333, 0.6667, 0.1798], ["N", 0.8333, 0.1667, 0.1798], ["Ga", 0.0, 0.5, 0.2216], ["Ga", 0.1667, 0.8333, 0.2216], ["Ga", 0.0, 0.0, 0.2216], ["Ga", 0.1667, 0.3333, 0.2216], ["Ga", 0.3333, 0.6667, 0.2216], ["Ga", 0.3333, 0.1667, 0.2216], ["Ga", 0.5, 0.5, 0.2216], ["Ga", 0.6667, 0.8333, 0.2216], ["Ga", 0.5, 0.0, 0.2216], ["Ga", 0.6667, 0.3333, 0.2216], ["Ga", 0.8333, 0.6667, 0.2216], ["Ga", 0.8333, 0.1667, 0.2216], ["N", 0.1667, 0.6667, 0.2352], ["N", 0.3333, 1.0, 0.2352], ["N", 0.1667, 0.1667, 0.2352], ["N", 0.3333, 0.5, 0.2352], ["N", 0.5, 0.8333, 0.2352], ["N", 0.5, 0.3333, 0.2352], ["N", 0.6667, 0.6667, 0.2352], ["N", 0.8333, 1.0, 0.2352], ["N", 0.6667, 0.1667, 0.2352], ["N", 0.8333, 0.5, 0.2352], ["N", 0.0, 0.8333, 0.2352], ["N", 1.0, 0.3333, 0.2352], ["H", 0.3333, 1.0, 0.257], ["H", 0.1667, 0.1667, 0.257], ["H", 0.3333, 0.5, 0.257], ["H", 0.5, 0.8333, 0.257], ["H", 0.6667, 0.6667, 0.257], ["H", 0.6667, 0.1667, 0.257], ["H", 0.8333, 0.5, 0.257], ["H", 0.0, 0.8333, 0.257], ["H", 1.0, 0.3333, 0.257], ["Al", 0.7575, 0.5536, 0.9383], ["O", 0.5438, 0.8865, 0.8591], ["N", 0.4106, 0.5496, 0.8616], ["O", 0.5038, 0.6817, 0.915], ["O", 0.3318, 0.643, 0.6362], ["Al", 0.6433, 0.3089, 0.8955], ["N", 0.0093, 0.6168, 0.8045], ["O", 0.4951, 0.8915, 0.687], ["N", 0.2963, 0.9548, 0.8725], ["O", 0.9901, 0.3063, 0.6796], ["Al", 0.6531, 0.3569, 0.8402], ["Al", 0.4759, 0.5378, 0.8256], ["Al", 0.8173, 0.189, 0.8181], ["O", 0.259, 0.613, 0.7783], ["O", 0.4872, 0.7646, 0.7372], ["N", 0.1663, 0.3005, 0.6419], ["O", 0.9424, 0.0388, 0.7374], ["O", 0.3283, 0.2606, 0.8791], ["Al", 0.4692, 0.6307, 0.9498], ["N", 0.7515, 0.3215, 0.8129], ["Al", 0.4759, 0.4382, 0.8765], ["N", 0.8686, 0.0492, 0.7963], ["O", 0.5961, 0.4572, 0.9092], ["O", 0.9326, 0.8475, 0.8087], ["Sn", 0.6479, 0.9948, 0.6579], ["O", 0.5333, 0.5114, 0.6399], ["O", 0.8054, 0.0161, 0.6862], ["Al", 0.9868, 0.1671, 0.9437], ["O", 0.9378, 0.9808, 0.6375], ["O", 0.7151, 0.34, 0.7487], ["Al", 0.4461, 0.005, 0.7083], ["Al", 0.986, 0.9737, 0.7067], ["O", 0.8665, 0.9624, 0.8556], ["Sn", 0.7656, 0.8346, 0.7841], ["Al", 0.9454, 0.463, 0.8244], ["N", 0.6877, 0.3841, 0.9585], ["Al", 0.0186, 0.532, 0.7087], ["N", 0.8184, 0.7008, 0.7609], ["O", 0.7661, 0.2596, 0.9105], ["Sn", 0.9486, 0.3038, 0.8832], ["N", 0.4787, 0.1866, 0.9159], ["Al", 0.1565, 0.4856, 0.9465], ["O", 0.1328, 0.46, 0.9098], ["N", 0.5676, 0.6583, 0.7914], ["O", 0.8631, 0.6992, 0.9613], ["Al", 0.6903, 0.5008, 0.6537], ["Al", 0.991, 0.8715, 0.9445], ["Sn", 0.3132, 0.0358, 0.7757], ["Al", 0.6272, 0.5566, 0.7644], ["N", 0.8493, 0.4302, 0.6887], ["O", 0.8538, 0.8346, 0.9197], ["O", 0.8131, 0.6722, 0.6392], ["Al", 0.391, 0.1339, 0.8808], ["O", 0.0773, 0.099, 0.6804], ["Al", 0.2946, 0.1282, 0.7132], ["O", 0.5316, 0.3858, 0.7791], ["O", 0.1055, 0.2991, 0.779], ["Al", 0.1954, 0.7162, 0.7957], ["N", 0.8209, 0.1702, 0.6394], ["O", 0.6976, 0.9841, 0.9104], ["Al", 0.1428, 0.3136, 0.8211], ["N", 0.1964, 0.8254, 0.6384], ["Al", 0.6297, 0.2878, 0.7809], ["N", 0.3127, 0.6205, 0.9617], ["Al", 0.1405, 0.1804, 0.8745], ["Al", 0.3613, 0.0398, 0.941], ["N", 0.645, 0.8115, 0.642], ["Al", 0.718, 0.9712, 0.8708], ["Sn", 0.7286, 0.0215, 0.7269], ["O", 0.8787, 0.526, 0.9192], ["O", 0.9901, 0.3296, 0.8191], ["O", 0.132, 0.9638, 0.7189], ["O", 0.3217, 0.4055, 0.8098], ["Al", 0.0395, 0.1271, 0.768], ["O", 0.9869, 0.6683, 0.721], ["Al", 0.8753, 0.3536, 0.6555], ["Al", 0.3409, 0.3367, 0.7762], ["Sn", 0.2006, 0.4374, 0.6767], ["O", 0.8541, 0.8024, 0.6934], ["N", 0.2195, 0.1499, 0.7701], ["Al", 0.8184, 0.824, 0.6556], ["Al", 0.1724, 0.4512, 0.7585], ["O", 0.3617, 0.1835, 0.9628], ["Al", 0.8419, 0.3679, 0.944], ["O", 0.9902, 0.0199, 0.9608], ["N", 0.4127, 0.5864, 0.6884], ["Al", 0.3331, 0.9955, 0.6495], ["N", 0.1667, 0.9088, 0.9343], ["Al", 0.213, 0.5263, 0.8749], ["O", 0.3039, 0.8364, 0.7204], ["Al", 0.1446, 0.8185, 0.7314], ["Al", 0.9726, 0.737, 0.7865], ["Al", 0.4331, 0.4702, 0.7144], ["O", 0.7971, 0.1492, 0.8562], ["O", 0.4977, 0.4858, 0.9598], ["O", 0.6369, 0.7869, 0.9595], ["N", 0.02, 0.4972, 0.8633], ["Al", 0.2444, 0.2109, 0.6622], ["O", 0.1399, 0.3405, 0.8618], ["Al", 0.9252, 0.571, 0.8827], ["Al", 0.5022, 0.3246, 0.943], ["O", 0.6122, 0.5576, 0.7267], ["Al", 0.8898, 0.857, 0.882], ["O", 0.6889, 0.7879, 0.8815], ["O", 0.313, 0.7075, 0.8775], ["O", 0.5644, 0.4544, 0.841], ["O", 0.3082, 0.1358, 0.6364], ["Al", 0.4838, 0.6413, 0.6526], ["N", 0.3508, 0.4682, 0.7497], ["O", 0.4986, 0.0204, 0.6359], ["O", 0.1182, 0.1487, 0.8336], ["N", 0.5015, 0.0108, 0.9562], ["O", 0.0034, 0.1778, 0.9051], ["O", 0.972, 0.7475, 0.8802], ["O", 0.0203, 0.5036, 0.6362], ["Al", 0.364, 0.8569, 0.8549], ["O", 0.7171, 0.3719, 0.637], ["O", 0.6321, 0.1404, 0.7032], ["N", 0.8332, 0.1864, 0.9568], ["Al", 0.8065, 0.6459, 0.7174], ["N", 0.7403, 0.4836, 0.6916], ["O", 0.1321, 0.3174, 0.9599], ["O", 0.3547, 0.0551, 0.6843], ["N", 0.1828, 0.6122, 0.6868], ["Al", 0.6639, 0.0844, 0.9358], ["Al", 0.9627, 0.0028, 0.8251], ["O", 0.3232, 0.8198, 0.8192], ["O", 0.0748, 0.0039, 0.8853], ["O", 0.409, 0.1021, 0.7359], ["Al", 0.7037, 0.3188, 0.7128], ["Al", 0.488, 0.7204, 0.8784], ["O", 0.058, 0.447, 0.7344], ["Al", 0.6839, 0.8203, 0.921], ["O", 0.4972, 0.1233, 0.7926], ["O", 0.0039, 0.4808, 0.9618], ["Al", 0.9657, 0.149, 0.6601], ["Al", 0.1448, 0.8913, 0.8941], ["O", 0.7615, 0.4449, 0.8696], ["N", 0.1594, 0.834, 0.7708], ["Al", 0.4279, 0.6508, 0.7656], ["Al", 0.3741, 0.7278, 0.7058], ["O", 0.5506, 0.2202, 0.8628], ["Al", 0.177, 0.6623, 0.65], ["N", 0.3325, 0.2962, 0.6965]]}, "definitions": "The barrier for holes is the channel's valence edge less the insulator's, and that for electrons is the insulator's conduction edge less the channel's. By our own rule, the glass's valence edge passes over one filled level for every 20 anions, which in oxides usually puts it 0.2 to 0.7 eV under the highest, and with nitrogen can put it further. Its conduction edge passes over up to as many empty levels that are spread over fewer than ten atoms.", "run_times": ["r²SCAN and HSE06 on the channel's crystal (4 atoms): 11 s on 16 vCPUs (Intel Xeon).", "melt, quench and vibrations of the glass with PET-MAD, 6 runs (122 atoms): 2,709 to 3,276 s each on 4 vCPUs (AMD EPYC).", "r²SCAN relaxation of the glass in the DFT code, with no result: 1,036 s on 16 vCPUs (AMD EPYC).", "r²SCAN relaxation of the glass in the DFT code, 5 runs (122 atoms): 133 to 293 s each on 16 vCPUs (AMD EPYC, Intel Xeon).", "levels of the glass in the DFT code, once with HSE06 and twice with dielectric-dependent PBE0, 5 runs (122 atoms): 139 to 226 s each on 16 vCPUs (AMD EPYC).", "melt and quench of the insulator on the channel with PET-MAD, 10 runs (312 atoms): 953 to 3,172 s each on 16 vCPUs (AMD EPYC, Intel Xeon).", "r²SCAN relaxation of the stack in the DFT code, 10 runs (402 atoms): 308 to 864 s each on 16 vCPUs (AMD EPYC, Intel Xeon)."]}